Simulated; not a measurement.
{"molecule": "CoF(CO)", "what": "The cross section and rate for the ionisation of carbonylfluorocobalt by electrons, with its polarisability, in the gas", "formula": "CCoFO", "ligands": {"CO": "carbonyl"}, "about": "Each species is calculated as one molecule in vacuum, in its lowest form found. Molecules are chosen to fill series, and some have never been made.", "series": ["The ions of MF(CO), in the gas", "The ions of Co(CO)X, in the gas", "The ions of CoF(CO)ₙ, in the gas"], "method": {"structure": "The lowest form found of the neutral, a triplet, from starts that the learned potential OrbMol-v2 proposed. It was relaxed in ωB97X-D3(BJ), in PySCF.", "cross_section": "The binary-encounter-Bethe (BEB) model of Kim and Rudd (Phys. Rev. A 50, 3954), a formula with no fitted constant, on the binding and kinetic energies of Hartree–Fock orbitals from PySCF 2.15.1. Those are in def2-TZVP. The level with the largest share (50%) of the orbital that ωB97X-D3(BJ)'s ion lacks is moved to ωB97M-V's vertical ionisation energy, as is any that lies above that, and the others keep Hartree–Fock's energies, which are often too deep. The rates depend strongly on those levels, so they're rougher than the peak. It's the total over all the ions that a collision gives, but leaves out excitation followed by autoionisation. Orbitals of like energies are listed together. Atoms beyond Ne have that basis uncontracted, and SBKJC core potentials, after Huo and Kim (Chem. Phys. Lett. 319, 576). Ionisation from those cores is left out.", "on_G₀W₀'s_levels": "The same sum, on ωB97X-D3(BJ)'s orbitals in that basis, with their binding energies from PySCF's G₀W₀ (density-fitted, by analytic continuation), and with no level moved. Each estimates a band of the photoelectron spectrum, without spin–orbit coupling, though beyond about 20 eV a real band often breaks up into satellites. Levels that DFT puts deeper than 40 eV only keep DFT's energies, and are marked so. A level's make-up is Löwdin's, in the free atoms' orbitals. Each spin has levels of its own, which only roughly stand for the ion's multiplets.", "dipole_and_polarisability": "ωB97M-V without its VV10 term, in PySCF, with all electrons in x2c-TZVPPall and diffuse functions. The polarisability is the electronic part alone, from the dipole in small static fields."}, "checks_against_measurements": ["On 1 measured peak cross section of a transition metal's compound, BEB on Hartree–Fock's levels is off by 0.30 Å² (2.0%), but that is too few to judge. BEB on G₀W₀'s levels is off by 9.7%.", "The rates, and the cross sections away from the peak, aren't checked.", "On 23 measured first photoelectron bands of transition metals' compounds (mostly closed shells), G₀W₀ is off by a mean of 0.25 eV (2.6%) and at most 0.7 eV, which passes the limit of 5% that was set beforehand. Their deeper levels aren't checked.", "On 16 measured polarisabilities (of hydrides, halides, three metallocenes and OsO4), ωB97M-V is off by a mean of 0.31 Å³ (3.6%), which passes the limit of 6% that was set beforehand, as do its trends. It had no case like this one, so this counts as unchecked."], "vertical_ionisation_energy_eV": {"ωB97M-V": 9.29, "PBE0-D3(BJ)": 9.39, "r²SCAN-D4": 9.68, "B2GP-PLYP-D3(BJ)": 9.79, "CCSD(T)": 9.39}, "Hartree–Fock_orbitals_[binding_eV,kinetic_eV,electrons]": [[10.2, 153.6, 2], [13.1, 129.7, 1], [13.1, 204.5, 1, "moved to the ionisation energy"], [13.5, 121.9, 2], [14.5, 84.4, 2], [15.0, 81.6, 1], [15.3, 212.3, 1], [15.5, 94.8, 1], [16.1, 155.8, 2], [16.7, 216.3, 1], [17.9, 66.9, 2], [18.6, 53.8, 3], [19.4, 98.4, 1], [22.7, 70.2, 2], [38.8, 105.4, 2], [41.9, 77.9, 2], [76.2, 113.3, 3], [83.9, 115.4, 3], [119.9, 59.9, 1], [126.4, 60.6, 1], [310.2, 436.2, 2], [562.8, 794.4, 2], [711.8, 1013.4, 2]], "BEB_cross_section_Å²": {"10 eV": 0.0127, "12 eV": 0.124, "15 eV": 0.378, "20 eV": 1.28, "30 eV": 3.19, "50 eV": 5.26, "70 eV": 6.15, "100 eV": 6.61, "200 eV": 6.21, "500 eV": 4.27, "1000 eV": 2.78}, "its_peak": {"eV": 118, "Å²": 6.65}, "BEB_rate_coefficient_for_Maxwellian_electrons_m³_per_s": {"kT = 2 eV": {"value": 7.2e-17, "with_the_methods'_highest_and_lowest_ionisation_energies": [6.6e-17, 7.2e-17]}, "kT = 3 eV": {"value": 6.4e-16, "with_the_methods'_highest_and_lowest_ionisation_energies": [6.1e-16, 6.4e-16]}, "kT = 5 eV": {"value": 4.9e-15, "with_the_methods'_highest_and_lowest_ionisation_energies": [4.8e-15, 4.9e-15]}, "kT = 10 eV": {"value": 3.2e-14, "with_the_methods'_highest_and_lowest_ionisation_energies": [3.1e-14, 3.2e-14]}}, "on_G₀W₀'s_levels": {"G₀W₀_levels_[binding_eV,kinetic_eV,electrons,make-up]": [[9.2, 162.7, 2, "66% Co 3d"], [9.6, 207.5, 1, "100% Co 3d"], [10.6, 152.0, 3, "51% Co 3d, 36% F 2p"], [11.1, 211.7, 1, "100% Co 3d"], [12.0, 216.1, 1, "100% Co 3d"], [12.7, 94.2, 2, "80% F 2p"], [12.9, 123.8, 2, "55% F 2p, 42% Co 3d"], [13.3, 84.1, 1, "89% F 2p"], [13.5, 97.6, 1, "66% F 2p"], [16.8, 56.3, 1, "26% C 2p, 26% O 2p"], [16.9, 75.9, 1, "26% O 2p, 21% C 2p"], [17.0, 55.7, 4, "66% O 2p, 30% C 2p"], [20.1, 69.3, 2, "46% O 2p, 24% C 2s"], [33.6, 106.8, 2, "95% F 2s"], [35.9, 79.1, 2, "57% O 2s"], [67.6, 113.6, 3, "100% Co 3p", "DFT's"], [70.6, 114.7, 3, "100% Co 3p", "DFT's"], [105.7, 59.8, 1, "99% Co 3s", "DFT's"], [108.5, 60.2, 1, "99% Co 3s", "DFT's"], [283.6, 435.4, 2, "99% C 1s", "DFT's"], [526.1, 793.7, 2, "100% O 1s", "DFT's"], [670.9, 1012.9, 2, "100% F 1s", "DFT's"]], "BEB_cross_section_Å²": {"10 eV": 0.0412, "12 eV": 0.26, "15 eV": 0.878, "20 eV": 2.19, "30 eV": 4.48, "50 eV": 6.81, "70 eV": 7.74, "100 eV": 8.18, "200 eV": 7.54, "500 eV": 5.11, "1000 eV": 3.31}, "its_peak": {"eV": 110, "Å²": 8.2}, "BEB_rate_coefficient_for_Maxwellian_electrons_m³_per_s": {"kT = 2 eV": 1.5e-16, "kT = 3 eV": 1.2e-15, "kT = 5 eV": 8.2e-15, "kT = 10 eV": 4.6e-14}, "agreement": "Its first level, at 9.21 eV, is 1% below ωB97M-V's vertical ionisation energy without its spin–orbit shift. Its peak is 23% above that on Hartree–Fock's levels, and its rate at kT = 3 eV is 90% above theirs."}, "in_ωB97M-V": {"dipole_moment_D": 3.35, "mean_polarisability_Å³": 6.24}, "atoms_in_ωB97X-D3(BJ)_Å": "Co 0.000 0.000 0.000; F -1.211 -1.206 -0.525; C 1.216 1.210 0.534; O 1.983 1.975 0.873", "run_times": ["ωB97X-D3(BJ) relaxations of a neutral species, with its vibrations, and its single points in four functionals and with spin–orbit coupling, and its ions at that structure, its Hartree–Fock orbitals and its dipole in small fields, in PySCF (4 atoms): 641 s on 4 vCPUs (AMD EPYC).", "ωB97X-D3(BJ) single points of a neutral and its cation, with the neutral's Hartree–Fock orbitals and G0W0 levels, in PySCF (4 atoms): 94 s on 4 vCPUs (Intel Xeon)."]}